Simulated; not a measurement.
{"formula": "Cd6FeO8", "space_group": "I4/mmm", "property": "band gap", "method": {"name": "HSE06, without phonons or spin–orbit coupling", "program": "dft", "known_error": "In our tests on 44 magnetic insulators of 3d metals, HSE06 missed the measured gap, mostly an edge of absorption, by 0.7 eV on average, and was usually too wide."}, "notes": ["The least direct gap is taken within one spin.", "HSE06 can hold up moments and open a false gap in a compound that is really a metal, as many with one d electron or a mixed valence are.", "Coordinates of k are in the reciprocal axes of the conventional cell.", "The remaining notes are on the crystal's structure and ground state.", "r²SCAN+U can choose the wrong magnetic order, or give one to a crystal that really has none.", "With a U, an order of the d orbitals can distort a crystal far more than it really does."], "structure": {"cell": {"a": 6.512, "c": 9.435}, "sites": [["Cd", "4c", 0, 0.5, 0], ["Cd", "8f", 0.25, 0.25, 0.25], ["Fe", "2a", 0, 0, 0], ["O", "4d", 0, 0.5, 0.25], ["O", "4e", 0, 0, 0.2268], ["O", "8h", 0.2071, 0.2071, 0]], "relaxed_in": "r²SCAN+U (U = 2.5 eV on Fe)", "starting_structure": "a calculated one, made by putting other elements into a structure from the Materials Project or the Crystallography Open Database and relaxing it with the learned potential PET-OMat"}, "values": {"band_gap_eV": 1.21, "gap_type": "between opposite spins", "valence_top_at": "Γ", "conduction_bottom_at": "zone-boundary point k = (0.5, 0.5, 0.5)", "least_direct_gap_eV": 1.37, "least_direct_gap_at": "Γ", "sizes_of_the_largest_moments_within_atomic_spheres_μB": {"Fe": 3.42, "O": 0.12}}, "ground_state": {"method": "r²SCAN+U", "program": "dft", "energy_above_hull_meV_per_atom": 47, "band_gap_eV": 0.23, "magnetic_order": "ferromagnetic"}, "notes_on_the_results": {"notes": ["The valence top is in the minority spin, and the conduction bottom in the other.", "The remaining notes are on the crystal's structure and ground state.", "The crystal's relaxation began in space group Fm-3m with 15 atoms in the primitive cell, and didn't keep that symmetry."]}, "run_times": {"this_property": ["HSE06 single point with band energies, 2 runs (15 atoms, 75 k-points, spin-polarised): 81 s (bands at 4 k-points) and 1.8 min (bands at 3 k-points) on 16 vCPUs (Intel Xeon)."]}}